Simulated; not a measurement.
{"formula": "C6H7Br2NO", "space_group": "P2_1/c", "property": "band gap", "method": {"name": "HSE06, without phonons or spin–orbit coupling, but for the values that name the coupling", "program": "dft", "known_error": "In our tests on crystals of molecules or rare-gas atoms, HSE06's gap was 2 to 4.6 eV narrower than our G₀W₀'s and 3.8 narrower than one measured band gap, though 0.3 above one edge of absorption."}, "notes": ["HSE06's band edges were sought on its k-mesh, at points where the ground state's bands lie at or near their edges, and where its own levels pointed to a narrower gap. So a place that symmetry doesn't fix is usually taken from those bands, and is only rough.", "Coordinates of k are in the reciprocal axes of the conventional cell."], "structure": {"cell": {"a": 14.275, "b": 6.499, "c": 9.327, "beta": 107.98}, "sites": [["C", "4e", 0.071, 0.0857, 0.2746], ["C", "4e", 0.1565, 0.1751, 0.3909], ["C", "4e", 0.2004, 0.6687, 0.0221], ["C", "4e", 0.2334, 0.0072, 0.4438], ["C", "4e", 0.2975, 0.53, 0.8429], ["C", "4e", 0.3396, 0.0732, 0.4911], ["H", "4e", 0.0819, 0.1419, 0.9756], ["H", "4e", 0.1295, 0.7272, 0.9511], ["H", "4e", 0.1844, 0.2022, 0.8341], ["H", "4e", 0.1914, 0.6177, 0.1286], ["H", "4e", 0.253, 0.7052, 0.544], ["H", "4e", 0.284, 0.064, 0.2424], ["H", "4e", 0.3216, 0.6857, 0.8326], ["O", "4e", 0.1303, 0.2506, 0.0146], ["N", "4e", 0.0056, 0.0142, 0.183], ["Br", "4e", 0.3746, 0.1386, 0.9972], ["Br", "4e", 0.4344, 0.5757, 0.1493]], "relaxed_in": "r²SCAN+rVV10", "starting_structure": "a measured one from the Crystallography Open Database"}, "values": {"band_gap_eV": 5.13, "gap_type": "indirect", "valence_top_at": "zone-boundary point k = (0.5, 0, 0)", "conduction_bottom_at": "near k = (0.5, 0.25, 0)", "least_direct_gap_eV": 5.17, "least_direct_gap_at": "near k = (0.5, 0.19, 0)", "band_gap_with_spin_orbit_eV": 5.09}, "ground_state": {"method": "r²SCAN+rVV10", "program": "dft", "energy_above_hull_meV_per_atom": 399, "band_gap_eV": 4.09, "magnetic_order": "none"}, "notes_on_the_results": {"notes": ["At their nearest, the two edges' k-points lie 0.24 Å⁻¹ apart.", "The gap with spin–orbit coupling is HSE06's, less the 0.04 eV that the coupling takes from the gap in r²SCAN on this structure."]}, "run_times": {"this_property": ["HSE06 single point with band energies (68 atoms, 9 k-points, bands at 9 k-points): 40 s on 32 vCPUs (Intel Xeon).", "r²SCAN single point, 2 runs (68 atoms): 13 s (12 k-points) and 28 s (48 k-points) on 16 vCPUs (Intel Xeon).", "r²SCAN single point with band energies, 2 runs (68 atoms, 12 k-points): 13 s (bands at 14 k-points) and 47 s (bands at 42 k-points) on 16 vCPUs (Intel Xeon).", "r²SCAN+SOC single point with band energies (68 atoms, 12 k-points, with a search for the band edges over many further k-points): 19 s on 16 vCPUs (AMD EPYC).", "Together these used 53 vCPU-minutes.", "Of these, the runs added for a study of the band edges with spin–orbit coupling (methods run: r²SCAN, r²SCAN+SOC) used 32 vCPU-minutes.", "A calculation may also rest on runs that weren't added for it."]}}